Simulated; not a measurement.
{"formula": "HgSe", "space_group": "P3_221", "property": "quasiparticle band gap", "method": {"name": "G₀W₀ from r²SCAN, without phonons or spin–orbit coupling, but for the values that name the coupling", "program": "dft", "known_error": "In our tests on 16 semiconductors with heavy atoms, none an oxide, G₀W₀ from r²SCAN missed the measured band gap by 0.2 eV on average without spin–orbit coupling, and by 0.13 with it."}, "notes": ["For the gap with spin–orbit coupling, each band edge is moved as the coupling moves it in r²SCAN.", "The DFT code gives the quasiparticle levels, and our own scripts extrapolate them in plane waves and k-points and interpolate them onto a denser mesh of k-points.", "Coordinates of k are in the reciprocal axes of the conventional cell."], "values": {"band_gap_eV": 1.49, "gap_type": "indirect", "valence_top_at": "A", "conduction_bottom_at": "Γ", "least_direct_gap_eV": 1.57, "least_direct_gap_at": "Γ", "numerical_error_eV": 0.06, "quasiparticle_weight_at_valence_top": 0.76, "quasiparticle_weight_at_conduction_bottom": 0.78, "gap_between_the_same_states_in_r²SCAN_eV": 1.06, "gap_between_the_same_states_with_bare_exchange_eV": 5.7, "band_gap_with_spin_orbit_eV": 1.47, "gap_type_with_spin_orbit": "indirect, but nearly direct", "valence_top_with_spin_orbit_at": "near k = (0.04, 0, 0.44)", "least_direct_gap_with_spin_orbit_eV": 1.52}, "measured": ["Measured on HgSe (F-43m): band gap 0.0 eV (zero-gap material)."], "structure": {"cell": {"a": 4.299, "c": 9.793}, "sites": [["Hg", "3a", 0.3041, 0, "2/3"], ["Se", "3b", 0.4857, 0, "1/6"]], "relaxed_in": "r²SCAN+rVV10", "starting_structure": "a calculated one from the Materials Project"}, "ground_state": {"method": "r²SCAN+rVV10", "program": "dft", "energy_above_hull_meV_per_atom": 0, "band_gap_eV": 1.03, "band_gap_with_spin_orbit_eV": 1.01, "magnetic_order": "none"}, "notes_on_the_results": {"notes": ["G₀W₀ starts from r²SCAN without rVV10, whose gap on this structure is 1.05 eV.", "On 81 k-points, with the screening and the empty bands cut off at 100 eV, G₀W₀'s gap is an unconverged 1.54 eV. Extrapolating the mesh, from 50 and 81 points, changes that by −0.01 eV. Extrapolating the basis, by runs with harder PAW files and cutoffs of up to 260 eV on a coarser mesh, and by a remainder that is fitted to higher cutoffs in small cells, changes it by −0.04 eV. An edge lies between the mesh's points, where the correction is interpolated. The numerical error is about ±0.06 eV, mostly from the basis."]}, "run_times": {"this_property": ["G₀W₀@r²SCAN quasiparticle energies with their ground state, 5 runs (6 atoms): from 7 s (4 k-points, 410 bands, 100 eV screening cutoff) to 43 s (50 k-points, 410 bands, 100 eV screening cutoff) on 4 vCPUs, summing to 2.0 min.", "G₀W₀@r²SCAN quasiparticle energies with their ground state (6 atoms, 81 k-points, 410 bands, 100 eV screening cutoff): 25 s on 16 vCPUs (Intel Xeon).", "r²SCAN+rVV10 single point with band energies, 2 runs (6 atoms, 81 k-points): 7 s (bands at 2 k-points) and 11 s (bands at 11 k-points) on 4 vCPUs (AMD EPYC).", "r²SCAN single point, 2 runs (6 atoms): 6 s (81 k-points) and 8 s (243 k-points) on 4 vCPUs.", "r²SCAN single point with band energies, 5 runs (6 atoms, 81 k-points): from 3 s (bands at 19 k-points) to 16 s (bands at 69 k-points) on 4 vCPUs, summing to 42 s.", "r²SCAN+SOC single point with band energies (6 atoms, 81 k-points, with a search for the band edges over many further k-points): 16 s on 16 vCPUs (AMD EPYC).", "Together these used 24 vCPU-minutes."]}}